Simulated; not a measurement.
{"formula": "Sr2CaPd", "space_group": "Pnma", "property": "Bader charges", "method": {"name": "r²SCAN, with Bader's analysis of the density", "program": "our DFT code", "known_error": "In our tests on over 100 crystals, our DFT code's and VASP's mean charges of an element differed by 0.01 e in the median, and by about 0.3 e at most, in perchlorates, where our DFT code's match a calculation with all the electrons."}, "notes": ["A Bader charge is not an oxidation state: in a salt it's usually smaller, and in an alloy it also counts how the atoms share the space.", "Our own script averages the atoms' charges, and gives any maximum of the density on a bond between two like atoms of a non-metal or metalloid to those atoms.", "Electrons between the atoms, as in an electride, count as an atom's unless the density has a maximum there."], "structure": {"cell": {"a": 7.967, "b": 10.418, "c": 7.084}, "sites": [["Sr", "8d", 0.1697, 0.0703, 0.1749], ["Ca", "4c", 0.052, 0.25, 0.664], ["Pd", "4c", 0.3747, 0.25, 0.4743]], "relaxed_in": "r²SCAN", "starting_structure": "a calculated one from the Alexandria database"}, "values": {"mean_charges_e": {"Sr": 1.05, "Ca": 0.62, "Pd": -2.71}, "mean_basin_volumes_Å3": {"Sr": 28.1, "Ca": 32.7, "Pd": 58.0}}, "ground_state": {"method": "r²SCAN", "program": "our DFT code", "energy_above_hull_meV_per_atom": 20, "magnetic_order": "none"}, "run_times": {"this_property": ["Our DFT code, r²SCAN single point with Bader charges (16 atoms, 160 k-points): 19 s on 16 vCPUs (AMD EPYC)."]}}